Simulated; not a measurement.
{"formula": "AgCuRhO4", "space_group": "Imma", "property": "relaxed structure and formation energy", "method": {"name": "r²SCAN+U (U = 3 eV on Cu)", "program": "dft", "known_error": "On oxides, oxysalts and halides of mono- and divalent Cu in our tests, each left out of the fit of its elements' energies, it missed measured formation enthalpies by 0.02 eV per atom on average. Its competing phases and elements may have used any of our builds. Put on one zero, their energies agreed within 0.13 meV per atom in nine of ten, but about one magnetic run in fifty ended in another state."}, "notes": ["A learned potential took the relaxation's first steps, and DFT finished it. No distortion of lower symmetry was looked for, except any that an order of spins or orbitals brings, so the crystal may be unstable against one.", "The hull is built from a list of measured and predicted phases of these elements, in the same method. Most of those were relaxed by a learned potential and then loosely by DFT, which in a few left the potential's cell as it was.", "The energies of the metals with a U, and of O₂, F₂ and Cl₂, each have a shift that is fitted to measured formation enthalpies.", "The states at the Fermi level are averaged over about 0.1 eV.", "A label such as O1 counts that element's sites, in the structure's order.", "The formation energy is relative to fcc Ag, Cu's fitted energy, fcc Rh and O₂'s fitted energy.", "Our list of phases has no other structure of this formula, so none was compared.", "The calculation leaves out spin–orbit coupling, which is strong on Rh, and can change or remove the moments, and with them the order and any gap.", "r²SCAN+U can choose the wrong magnetic order, or give one to a crystal that really has none."], "caution": "Some of these results are doubtful; see the notes after them.", "values": {"formation_energy_eV_per_atom": -0.682, "energy_above_hull_meV_per_atom": 68, "band_gap_eV": 0.0, "states_at_fermi_level_per_eV_per_atom": 0.45, "unenhanced_sommerfeld_coefficient_mJ_per_K2_per_mol_of_atoms": 1.05, "density_g_per_cm3": 6.7, "volume_Å3_per_atom": 11.97, "magnetic_order": "ferrimagnetic", "kind_of_order_is_decided_in_this_method": true, "net_moment_μB_per_formula_unit": 1.0, "dimensions_of_bonding": 3, "is_polar": false, "nearest_neighbours_Å": {"Cu–O": 1.94, "Rh–O": 1.97, "Ag–O": 2.18}, "neighbours": {"Ag": "4 O (2 at 2.18 and 2 at 2.21 Å) [AgO₄ tetrahedron, angles 92 to 114°]", "Cu": "6 O (4 at 1.94 and 2 at 2.53 Å)", "Rh": "6 O (4 at 1.97 and 2 at 2.00 Å) [RhO₆ octahedron, angles 79 to 101°]", "O1": "2 Cu at 1.94 Å, 1 Rh at 2.00 Å and 1 Ag at 2.21 Å", "O2": "2 Rh at 1.97 Å (101° apart), 1 Ag at 2.18 Å and 1 Cu at 2.53 Å"}, "shortest_distances_of_other_pairs_Å": {"Cu–Cu": 2.83, "Rh–Rh": 3.04, "Cu–Rh": 3.2, "Ag–Ag": 3.28, "Ag–Cu": 3.46, "Ag–Rh": 3.59}, "lowest_mixture_of_other_formulas": [{"formula": "RhO2", "space_group": "P4_2/mnm", "share_of_atoms": 0.429, "formation_energy_eV_per_atom": -1.055, "structure_is_from": "the Materials Project"}, {"formula": "AgO", "space_group": "P2_1/c", "share_of_atoms": 0.286, "formation_energy_eV_per_atom": -0.23, "structure_is_from": "the Materials Project"}, {"formula": "CuO", "space_group": "C2/c", "share_of_atoms": 0.286, "formation_energy_eV_per_atom": -0.813, "structure_is_from": "the Materials Project"}], "energy_above_that_mixture_meV_per_atom": 68}, "structure": {"cell": {"a": 5.657, "b": 6.086, "c": 9.74}, "sites": [["Ag", "4e", 0, 0.25, 0.6648], ["Cu", "4c", 0.25, 0.25, 0.25], ["Rh", "4a", 0, 0, 0], ["O", "8h", 0, 0.0444, 0.203], ["O", "8i", 0.2212, 0.25, 0.9904]], "relaxed_in": "r²SCAN+U (U = 3 eV on Cu)", "before_relaxation": {"source": "a calculated one from the Alexandria database", "space_group": "Imma", "cell": {"a": 5.723, "b": 6.224, "c": 9.753}, "sites": [["Ag", "4e", 0, 0.25, 0.6657], ["Cu", "4c", 0.25, 0.25, 0.25], ["Rh", "4a", 0, 0, 0], ["O", "8h", 0, 0.0503, 0.2074], ["O", "8i", 0.2196, 0.25, 0.9894]]}}, "notes_on_the_results": {"notes": ["Through its 4 O, Ag shares corners with 6 Cu and 6 Rh. Through its 6 O, Cu shares edges with 2 Cu and 4 Rh, and corners with 6 Ag. Through its 6 O, Rh shares edges with 4 Cu and 2 Rh, and corners with 6 Ag.", "Occupations of the d shells' natural orbitals, out of 1 for each spin, with U = 3 eV on Cu: Cu, majority 1.00 × 2, 0.99, 0.98, 0.92 and minority 1.00 × 3, 0.98, 0.44.", "The electrons with a U may settle in several states, and this is the lowest that a search found in this cell.", "The crystal comes out as a metal with its U, which suits insulators: a U favours moments, and an order of charges or orbitals that would open a gap can be missed."]}, "run_times": {"relaxation_and_ground_state": ["The learned potential PET-MAD, first guess at the structure, which DFT may not use (14 atoms): 13 s on 4 vCPUs (AMD EPYC).", "r²SCAN+U single point, 11 runs (14 atoms): from 11 s (32 k-points, spin-polarised, light settings) to 1.9 min (180 k-points, spin-polarised, light settings) on 4 vCPUs, summing to 5.5 min.", "r²SCAN+U single point, 12 runs (spin-polarised): from 8 s (14 atoms, 6×6×6 k-mesh, light settings) to 67 s (28 atoms, 108 k-points, light settings) on 16 vCPUs, summing to 5.5 min.", "r²SCAN+U search for the lowest filling of the orbitals, 2 runs (14 atoms, 16 k-points, spin-polarised, light settings): 11 to 75 s each on 4 vCPUs (AMD EPYC).", "r²SCAN+U relaxation (14 atoms, 240 k-points, spin-polarised, 6 steps): 18 s on 16 vCPUs (AMD EPYC).", "r²SCAN+U single point, 4 runs (14 atoms, 180 k-points, spin-polarised, light settings): 51 s to 3.5 min each on 16 vCPUs (AMD EPYC), summing to 8.3 min.", "r²SCAN+U single point with band energies, 3 runs (14 atoms, 576 k-points, spin-polarised): from 17 s (bands at 34 k-points) to 33 s (bands at 225 k-points) on 16 vCPUs (AMD EPYC), summing to 73 s.", "Together these used 4.6 vCPU-hours."]}}